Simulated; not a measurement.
{"formula": "Cu5Au5Zn2", "space_group": "C2/m", "property": "optical response and colour of a metal", "method": {"name": "r²SCAN", "program": "dft", "known_error": "In our tests on 21 metals, its reflectance near 633 nm missed the measured one by 4 percentage points in the median, but by 19 to 28 in copper, TiN and AuAl₂, and in an earlier test by 38 in VN."}, "notes": ["The spectrum is that of independent particles, without local fields or spin–orbit coupling. The free electrons' damping isn't calculated, but taken as 0.1 eV. The transitions between bands are smeared by 0.1 eV, and their lifetimes, which would smooth peaks and dips, are left out.", "A reflectance is a flat surface's at normal incidence, and the colour is that of its mirror reflection in daylight. They and ε are means over polarisations. The film is free-standing and has that mean ε, and the sunlight is AM1.5G. The sphere is far smaller than the wavelength, and a value for a range is a mean over photon energy.", "r²SCAN puts the filled d bands of Cu and Au too high, so any transitions from them begin too low, in a true metal by some tenths of an eV.", "The lowest plasmon is taken as the first energy at which ε₁ rises through zero with an ε₂ under 2, or under 5 if that zero is sharp."], "values": {"unscreened_plasma_energy_of_free_electrons_eV": 7.24, "least_unscreened_plasma_energy_over_polarisations_eV": 6.67, "polarisation_of_plasmon_and_onset": "in the direction in which the crystal conducts best", "lowest_plasmon_eV": null, "interband_onset_eV": null, "reflectance_percent": {"450 nm": 49, "550 nm": 68, "633 nm": 81, "650 nm": 83}, "permittivity_at_633_nm": {"ε1": -13, "ε2": 6.1}, "interband_ε2": {"0.5 eV": 105, "0.75 eV": 46, "1 eV": 23, "1.25 eV": 12, "1.5 eV": 7.1, "2 eV": 5.5, "3 eV": 7.5, "5 eV": 4.9}, "plasmonic_quality_−ε1/ε2_at_633_nm": 2.2, "colour_CIELAB": {"L*": 87, "a*": 3, "b*": 17, "C*": 17}, "sunlight_absorbed_by_an_opaque_piece_percent": 21, "daylight_through_a_10_nm_film_percent": 45, "width_of_hyperbolic_range_eV": 0.0, "absorption_of_a_small_sphere_in_water_um2_per_um3": {"400 to 700 nm": 29, "700 to 1350 nm": 1.4}, "mean_interband_ε2_from_800_to_2500_nm": 31}, "structure": {"cell": {"a": 12.076, "b": 3.622, "c": 8.867, "beta": 116.85}, "sites": [["Cu", "2a", 0, 0, 0], ["Cu", "4i", 0.1754, 0, 0.5084], ["Cu", "4i", 0.2561, 0, 0.2631], ["Au", "2d", 0, 0.5, 0.5], ["Au", "4i", 0.3371, 0, 0.9952], ["Au", "4i", 0.4117, 0, 0.7405], ["Zn", "4i", 0.0903, 0, 0.7503]], "relaxed_in": "r²SCAN", "starting_structure": "a calculated one from the Alexandria database"}, "ground_state": {"method": "r²SCAN", "program": "dft", "energy_above_hull_meV_per_atom": 14, "magnetic_order": "none"}, "notes_on_the_results": {"notes": ["The free electrons' plasma energy is 7.24 eV (7.9 at 51° from c, 7.1 along b and 6.7 at 24° from a). The plasmon is given for light polarised in the direction in which the crystal conducts best. That polarisation's ε₁ first rises through zero at 7.95 eV, but with an ε₂ of 3.2 that is too damped to count as a plasmon. With such a loss a zero counts only if its width is under a fifth of its energy, and this one's width is more than that energy. That polarisation has no plasmon up to 21 eV.", "Up to 8 eV, the mean ε₂ of the transitions between bands has a local peak of 8.3 at 3.3 eV. For light polarised in the direction in which the crystal conducts best, the ε₂ of the transitions between bands is already over 1 at 0.3 eV, the lowest energy that is looked at, so no onset is given.", "At 633 nm, depending on the polarisation, the reflectance runs from 79 to 82%, a contrast of 3 points.", "The absorption of a small sphere of it in water has no strong, clear peak between 0.5 and 5 eV, but rises to 89 μm² per μm³ by 5 eV. The sphere's plasmon needs ε₁ near −3.5 and a small ε₂.", "From 7.41 eV to 8 eV, the highest that is looked at, ε₁ is negative for one polarisation and positive for another. But to count as hyperbolic it has to be larger in size than ε₂ in both, and no such range is 0.05 eV wide. Within that stretch it comes nearest at 7.85 eV, where ε is −0.09 + 3.3i at 42° from a and 0.10 + 3.4i at 15° from c."]}, "run_times": {"this_property": ["r²SCAN single point with independent-particle optics (12 atoms, 400 k-points, 163 bands, k·p interpolation between the k-points): 91 s on 16 vCPUs (Intel Xeon)."]}}